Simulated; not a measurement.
{"formula": "GaTeF", "space_group": "Pnnm", "property": "lattice thermal conductivity", "of": {"temperature_K": 600}, "method": {"name": "the phonons' Boltzmann equation with three-phonon, four-phonon and isotope scattering, and wave-like tunnelling between branches, on forces from r²SCAN+rVV10", "program": "The DFT code, phono3py 4.13 and FourPhonon 1.3, with our own scripts for the force constants", "known_error": "In our tests near 300 K, some in PBEsol, crystals that were too anharmonic for this method or had imaginary modes came out at 0.3 to 4 times the measured value."}, "notes": ["The crystal is taken as perfectly ordered, and any mixing of its elements on one kind of site, as in a solid solution, would usually lower the conductivity, and greatly if their masses differ widely.", "Wavevectors q are in the reciprocal axes of the conventional cell.", "The values leave out spin–orbit coupling.", "The remaining notes are on the crystal's structure and ground state.", "The gap in r²SCAN+rVV10 is typically 20 to 30% too narrow, by our tests.", "With spin–orbit coupling a gap in r²SCAN+rVV10 is usually too narrow, so it needn't be nearer the real one than the gap without."], "caution": "Some of these results are doubtful; see the notes after them.", "values": {"conductivity_W_per_m_K": null}, "structure": {"cell": {"a": 5.364, "b": 12.449, "c": 4.113}, "sites": [["Ga", "4g", -0.0107, 0.1763, 0], ["Te", "4g", 0.2008, 0.3667, 0], ["F", "4g", 0.2329, 0.0777, 0]], "relaxed_in": "r²SCAN+rVV10", "starting_structure": "a calculated one from the Open Quantum Materials Database"}, "ground_state": {"method": "r²SCAN+rVV10", "program": "dft", "energy_above_hull_meV_per_atom": 98, "magnetic_order": "none"}, "notes_on_the_results": {"notes": ["The conductivity isn't settled, since at 600 K the calculated widths of its phonons are on average 11.4% of their frequencies, and we trust this perturbation theory only up to 8%. Without four-phonon scattering, whose calculated rates are unsure once they are so high, the mean width would be 2.5%. The fitted force constants give no imaginary phonon.", "Much of the heat would pass by tunnelling between modes, which this method overestimates in a crystal of weakly bound layers, chains or molecules. The solution itself came to 0.91 W/(m K), as a mean over directions. That and the figures below may be far off, and count as no values. In our tests, crystals that were too anharmonic mostly came out at 0.4 to 0.9 times their measured conductivities, but CuI at 4 times. The force constants were fitted to the forces in 118 randomly displaced supercells, with Born charges found by perturbation theory with r²SCAN.", "By direction, the solution came to 0.82 W/(m K) along a, 0.57 along b and 1.34 along c. The lowest isn't settled, since much of it is tunnelling between modes, which this method overestimates across weakly bound layers or chains.", "The heat capacity is 1.76 MJ/(m³ K). In displacements as large as classical thermal motion's, the cubic forces are 28% of the harmonic ones. The strongest bonds set that figure, which says little of a loosely held atom. Over all the modes, most of which carry little heat, the phonons' widths are on average 11.4% of their frequencies, and would be 2.5% without four-phonon scattering. Four-phonon collisions make 37% of the scattering of those that carry the heat.", "Half of the heat is carried by phonons below 35 cm⁻¹, and nine tenths below 85, in a spectrum that reaches 605 and whose widest gap runs from 250 to 573. Half is carried by free paths of over 7.6 nm, in modes that hold 1.3% of the heat capacity. Half is carried by phonons that are faster than 1.6 km/s, and half by those that live longer than 4.3 ps. These medians follow whichever modes still carry the heat, so more scattering can raise them.", "By frequency, in steps of 20 cm⁻¹ from zero, the shares of the heat are 26, 29, 18, 15, 4, 0, 1, 0 and 1%, with 5% above 180. By branch, counted from the lowest at each wavevector, the first 6 carry 17, 21, 14, 8, 10 and 6%, and the other 30 together 24%.", "These are the 8 modes with the largest shares of the heat on this mesh of 715 wavevectors, each with its number of equivalent wavevectors, its frequency, speed and lifetime, and their joint share: branch 2 at q = (1/11, 0, 1/13), ×4, 15 cm⁻¹, 1.7 km/s, 50 ps, 2.9%; branch 3 at q = (1/11, 0, 0), ×2, 15 cm⁻¹, 2.6 km/s, 37 ps, 2.7%; branch 2 at q = (0, 0, 1/13), ×2, 14 cm⁻¹, 2.4 km/s, 32 ps, 2.2%; branch 3 at q = (0, 1/5, 0), ×2, 15 cm⁻¹, 2.6 km/s, 29 ps, 2.0%; branch 2 at q = (0, 1/5, 1/13), ×4, 16 cm⁻¹, 2.1 km/s, 22 ps, 1.8%; branch 1 at q = (1/11, 1/5, 1/13), ×8, 16 cm⁻¹, 1.7 km/s, 19 ps, 1.8%; branch 3 at q = (1/11, 1/5, 0), ×4, 21 cm⁻¹, 2.4 km/s, 15 ps, 1.7%; branch 4 at q = (1/11, 1/5, 1/13), ×8, 33 cm⁻¹, 3.0 km/s, 5.0 ps, 1.6%. The modes nearest Γ also stand for the longer waves that the mesh misses, so their shares, and those of the lowest frequencies, depend on the mesh. The four-phonon rates are sampled at random, so the lifetime and share of a mode that is scattered mostly that way can be far off.", "It would be 118% higher without four-phonon scattering, the same with one isotope of each element, and 2% lower by relaxation times, which treat every collision as resisting the flow. The rise without four-phonon scattering is more than those collisions' share suggests, partly since it rests on modes with little other scattering, which are sampled coarsely. Tunnelling between modes gives 20% of it, or 0.19 W/(m K), which is left out of the shares of the heat above. Our own correction for the longest sound waves, which phono3py's mesh samples poorly, gives 9% of the conductivity. In grains of 100 nm, whose walls scatter every phonon, it is 0.79 W/(m K), or 87% as much. That includes 0.19 W/(m K) of tunnelling, which was calculated again with the walls' scattering added to the modes' widths. Of the heat in those grains, tunnelling aside, half is carried below 41 cm⁻¹ and nine tenths below 91, and the lowest three branches carry 45%. Tunnelling isn't calculated again for the mean values without four-phonon scattering and with one isotope of each element, but is held at 0.19 W/(m K).", "By the fitted force constants, the lowest optical mode at Γ is 25 cm⁻¹, moving the atoms mostly along a, with 63% of its kinetic energy on Te and 30% on Ga; and the lowest mode of the waves that double the cell, at q = (0, 1/2, 0), is 19 cm⁻¹, moving the atoms mostly along a, with 61% of its kinetic energy on Te and 31% on Ga. Under 40 cm⁻¹ the fit can be off by tens of cm⁻¹, and can hide a weak instability. A mode can be low because its atoms are heavy, so these shares needn't show which atom is held most loosely.", "At 600 K its phonons are strongly damped. Heat then also shifts their frequencies, which is left out, and can change the value by a third or more.", "A separate calculation of its harmonic spectrum, by frozen waves, found no imaginary mode at its own wavevectors."]}, "run_times": {"this_property": ["Drawing of randomly displaced supercells: 2 s on 4 vCPUs (Intel Xeon).", "r²SCAN+rVV10 single point, 80 runs: from 5 s (48 atoms, 4 k-points) to 21 s (60 atoms, 2×2×2 k-mesh) on 16 vCPUs, summing to 14 min.", "r²SCAN+rVV10 single point, 42 runs: from 13 s (48 atoms, 2 k-points) to 25 s (48 atoms, 3 k-points) on 4 vCPUs (Intel Xeon), summing to 12 min.", "r²SCAN DFPT permittivity and Born charges with their ground state (12 atoms, 60 k-points, 320-point k-mesh for the density and further k-points of its own for the field's response): 61 s on 16 vCPUs (Intel Xeon).", "phono3py and FourPhonon, phonon Boltzmann transport with three-phonon scattering and randomly sampled four-phonon processes, after a fit of force constants to given forces (12 atoms, 715 three-phonon q-points): 3.0 min on 16 vCPUs (AMD EPYC).", "Together these used 5.7 vCPU-hours."]}}